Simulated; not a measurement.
{"fragment": "CH2OH", "formula": "CH3O", "face": "Ti₅Si₃(0001)", "about": "Part of a network of reactions for the thermal atomic layer deposition of Ti5Si3 on itself. The slab was cut from the crystal at rev-vdW-DF2's lattice (a = 7.444, c = 5.105 Å), and is 7.7 Å thick, with its lowest 53% of atoms held and Si and Ti outermost. In rev-vdW-DF2 it had the lowest surface energy of 13 endings of 3 low-index faces that aren't polar, each in its smallest cell, at chemical potentials midway between those of the film's equilibria with its two neighbouring solids. It's a magnet in rev-vdW-DF2, with up to 0.3 μB on an atom, and the learned potentials that proposed its structures take no spin. In rev-vdW-DF2's tests of this slab with Cl, CO and an adatom, a finer k-mesh than the energies' moved an energy of adsorption by up to 0.005 eV (0.2%), and more held layers by 0.08 eV (3.8%), where the percentages are of those energies' mean size. The moments lie in the slab's held underside, and the calculated crystal has none. They vary by a few μB a cell with the method and the k-mesh, at little cost in energy. r²SCAN+rVV10 would make the clean slab a stronger magnet, and 10 meV an atom lower than without spin, but that state isn't used.", "method": "Plane-wave PAW DFT. rev-vdW-DF2 made the structures and vibrations, from starts that learned potentials proposed, and r²SCAN+rVV10, optB88-vdW and RPBE are single points on those structures. optB88-vdW is close kin to rev-vdW-DF2, so their agreement shows little, and RPBE has no dispersion, so it binds large fragments too weakly. A star marks what is adsorbed. Each fragment is alone in its cell on a clean face, where a film that grows is crowded and rough. Energies are electronic, with no zero-point energy unless they say so. The slab is Ti54Si36, with its lowest 48 atoms held, in a cell of 1.44 nm² by 22.5 Å, with a dipole correction. Its k-mesh is 2×2 shifted for structures and 3×3 shifted for energies, which are extrapolated from a Gaussian smearing of 0.2 eV. Each energy had a search for lower electronic states. rev-vdW-DF2's also tested for a magnet, and the other methods have spin only where it found one. Free molecules and solids were relaxed in rev-vdW-DF2 too, in cells and meshes of their own, and each method has one cutoff for them and the slab. Atoms count as bonded within 1.22 times the sum of their covalent radii plus 0.1 Å, and hollows of different stacking aren't told apart. Wavenumbers are with the slab held still, so by the reduced mass the stretch of a bond to one of its atoms is too low, by up to about half where that atom is much the lighter.", "search": "The learned potential PET-MAD relaxed 40 starts, which were made by docking it at random sites. It then tried 16 changes to the lowest. Another learned potential relaxed 96 more starts. DFT relaxed 2 of the proposed structures.", "known_errors": ["Against 9 binding energies of H, O and small molecules on Ru, Rh and Ir, derived from measurements, the mean absolute error was 0.33 eV (29% of the mean size) in rev-vdW-DF2, 0.49 (43%) in r²SCAN+rVV10, 0.33 (29%) in optB88-vdW and 0.29 (25%) in RPBE. In rev-vdW-DF2, all of them were too strong. RPBE's error is mostly that of NH₃ and two alkanes, which it binds too weakly or not at all. In rev-vdW-DF2, 7 differences between them of over 0.2 eV (0.61 on average) were 25% off, and 100% had the right sign. So rev-vdW-DF2 missed our pass mark (0.2 eV and 25%, with differences under 50% off and 85% right in sign). Trends between faces are barely tested. No measured case had a halogen, a precursor or a large ligand, or was on Mo or a compound.", "A random 75 early fragments were searched again, about three times as hard and from another seed. In rev-vdW-DF2 that found a state over 0.1 eV lower (3% of a mean formation energy) in 6 of them, by at most 0.8 eV. The larger ones among them had had about 50 to 65 starts on PET-MAD, where later ones have 112."], "first_starts_that_became_something_else_on_PET-MAD": {"HCHO* + H*": 1}, "formation_energy_eV": {"reaction": "CH4(g) + H2O(g) → CH2OH* + 1.5 H2(g)", "rev-vdW-DF2": -0.32, "r²SCAN+rVV10": -0.32, "optB88-vdW": -0.3, "RPBE": 0.64, "range": "0.96 eV, 243% of their mean size (0.02 eV without RPBE)", "signs": "differ, but only by RPBE's"}, "in_rev-vdW-DF2": {"bonded": "C to 3 Ti; O to 1 Ti", "bonds_to_the_slab_Å": {"C1–Ti(s)": [2.32, 2.34, 2.39], "O4–Ti(s)": [2.11]}, "own_bonds_Å": {"C1–H2": 1.13, "C1–H3": 1.12, "C1–O4": 1.5, "O4–H5": 0.98}, "bader_charge_e": -0.68, "bader_charges_e": {"C1": -0.17, "H2": -0.03, "H3": -0.01, "O4": -1.04, "H5": 0.56}, "work_function_eV": {"clean": 4.54, "with_it": 4.24}, "d_band_centre_of_the_bonded_atoms_when_clean_eV": 0.95, "moment_of_the_cell_μB": {"clean": 2.07, "with_it": 3.02}, "largest_move_of_a_slab_atom_Å": 0.14, "wavenumbers_cm-1": "157 197 323 352 389 510 623 713 1077 1195 1213 1317 2671 2723 3542", "poses_and_their_eV_above_it_on_the_structures_mesh": [["C to 3 Ti; O to 1 Ti", 0.0], ["C to 1 Ti; O to 2 Ti", 0.9]], "structure_Å": "C1 0.00 0.00 1.37; H2 -0.88 0.52 1.84; H3 0.89 0.48 1.85; O4 0.01 -1.38 1.97; H5 -0.89 -1.56 2.32; Ti(s) 0.01 -1.90 -0.08; Ti(s) -1.53 0.80 -0.21; Ti(s) 1.52 0.78 -0.21"}, "doubts": ["Some of these results are doubtful; see the notes after them."], "notes_on_the_results": {"doubts": ["It has no spin in r²SCAN+rVV10, which would make the slab a stronger magnet. Its energy includes rev-vdW-DF2's change with spin less the clean slab's, of -0.03 eV.", "It had the program's warning on its electronic state: unconfirmed state."]}, "run_times": ["a search for a fragment's poses with the learned potential PET-MAD (95 atoms): 166 s on 16 vCPUs (AMD EPYC).", "relaxations with a learned potential, and not DFT (95 atoms): 14 s on one shared H100.", "rev-vdW-DF2 relaxation of a slab, 3 runs (90 to 95 atoms): 358 to 603 s each on 16 vCPUs (AMD EPYC, Intel Xeon).", "rev-vdW-DF2 single point on a slab, with a search for lower electronic states, 5 runs (90 to 95 atoms): 74 to 2,087 s each on 16 vCPUs (AMD EPYC, Intel Xeon).", "r²SCAN+rVV10 single point on a slab, with a search for lower electronic states, 2 runs (90 to 95 atoms): 187 to 566 s each on 16 vCPUs (AMD EPYC, Intel Xeon).", "optB88-vdW single point on a slab, with a search for lower electronic states, 2 runs (90 to 95 atoms): 1,185 to 1,603 s each on 16 vCPUs (AMD EPYC, Intel Xeon).", "RPBE single point on a slab, with a search for lower electronic states, 2 runs (90 to 95 atoms): 684 to 799 s each on 16 vCPUs (AMD EPYC).", "rev-vdW-DF2 force constants of an adsorbate by finite differences in the DFT code (95 atoms): 3,231 s on 16 vCPUs (Intel Xeon)."]}